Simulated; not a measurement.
{"material": "amorphous Ta₅₂Si₃₃Nb₁₅ oxide", "nominal_atomic_percent": {"Nb": 4.5, "O": 70.01, "Si": 9.9, "Ta": 15.59}, "how_its_cells_were_made": "The learned potential PET-MAD-S 1.6 cooled 6 melts of about 100 atoms (starting temperature 4300 to 4500 K) at 94 to 99 K/ps, with its pressure corrected to DFT's, to 45% of their starting temperature, and then to 300 K in a few ps. VASP, in r²SCAN+rVV10 without spin, then relaxed each glass's atoms and volume at 0 K. Springs kept the hot anions from pairing. So fast a quench leaves more disorder than a real glass has, and the composition may really crystallise or unmix.", "cells": 6, "density": {"method": "The volume that VASP's r²SCAN+rVV10 gave after the learned potential's quench.", "known_error": "It was 4% from the measured density (root mean square) in 45 oxide glasses and dense films.", "g_per_cm3": 5.27}, "thermal_conductivity": {"method": "Calculated by the harmonic theory of Allen and Feldman, in r²SCAN+rVV10 without spin, by our plane-wave PAW DFT code. That relaxed each cell's atoms again at its volume, to 0.003 eV/Å, and found its force constants by perturbation theory, at 500 eV and Γ. They were interpolated to 4×4×4 wavevectors, with the long-ranged forces of the Born charges. A mode's diffusivity sums its couplings to the others by the heat flux, and we gave that sum's delta function a Gaussian's standard deviation of 1.2 to 1.3 meV, which is four spacings of the lower half of the modes. The modes have Bose–Einstein statistics, and the structure is frozen at every temperature. Anharmonicity, the long free paths of sound waves, any electrons' heat and a film's interfaces are left out.", "known_error": "It usually reads low, and it failed its check on films. For about 55 bulk oxide glasses at room temperature, it gave a median 0.8 of the measured value, and 0.65 to 1.1 for eight in ten. About a quarter of those were measured as diffusivities, which we multiplied by our own heat capacities. For 19 oxide and nitride films the median was 0.8 too, but that range was 0.5 to 1.6, and it predicted the changes between one laboratory's films no better than assuming none. In–Zn and In–Ga–Zn oxides read 0.45 to 0.75, and no oxide of Hf or Zr could be checked. Other temperatures are nearly unchecked, and the cold values can be much lower still, as Si₃N₄'s was at 100 K.", "numerical_tests": "In tests on three to fourteen oxide cells each, other k-points, a higher cutoff or HSE06 moved the value at 300 K by under 2%. Twice the atoms moved Al₂O₃'s by 2%, and SiO₂'s by −1 ± 8%. VASP's force constants, with our own sum, agreed within 3% in two cells.", "cautions": ["Some of these results are doubtful; see the notes after them."], "at_300_k_w_per_m_k": 0.63, "its_standard_error_over_the_cells": 0.02, "by_cell_at_300_k_w_per_m_k": {"1": 0.601, "2": 0.63, "3": 0.698, "4": 0.637, "5": 0.637, "6": 0.575}, "thermal_diffusivity_at_300_k_mm2_per_s": 0.321, "by_temperature_w_per_m_k": {"100 K": 0.339, "150 K": 0.449, "200 K": 0.527, "250 K": 0.585, "300 K": 0.63, "400 K": 0.692, "500 K": 0.731, "600 K": 0.756}, "notes_on_the_results": {"cautions": ["In cells 3 and 4, some interpolated modes away from Γ are imaginary, and are left out."]}}, "minimum_thermal_conductivity": {"method": "Cahill and Pohl's formula, for comparison, with the speeds of sound from Voigt's averages of VASP's r²SCAN+rVV10 elastic constants. For those a learned potential proposed how the ions follow a strain.", "known_error": "For about 75 oxides and nitrides, the value at 300 K was a median 1.0 times the measured one, and 0.7 to 1.6 for eight in ten. Such cells' Young's moduli average about a fifth under the measured ones, so the speeds are probably a tenth low.", "longitudinal_and_transverse_speeds_km_per_s": [4.04, 2.35], "at_300_k_w_per_m_k": 0.76, "at_high_temperature_w_per_m_k": 0.81}, "thermodynamics": {"method": "Our harmonic sums over the same r²SCAN+rVV10 modes of our DFT code, at constant volume.", "known_error": "They weren't checked against measurements. They leave out anharmonicity, expansion, the glass transition and the configurational entropy.", "heat_capacity_j_per_g_k": {"100 K": 0.154, "150 K": 0.229, "200 K": 0.288, "250 K": 0.335, "300 K": 0.372, "400 K": 0.424, "500 K": 0.456, "600 K": 0.477}, "vibrational_entropy_at_300_k_j_per_k_and_mole_of_atoms": 18.4, "zero_point_energy_mev_per_atom": 81.7}, "vibrations": {"method": "Our sums over the same harmonic r²SCAN+rVV10 modes and Allen–Feldman diffusivities of our DFT code, with the cells pooled. A participation ratio is 1 where all atoms share a mode's energy equally.", "known_error": "They weren't checked against measurements. In four cells of various glasses, VASP's wavenumbers agreed within about 5 cm⁻¹ (root mean square). So small a cell describes the lowest band poorly, and overstates a localised mode's participation ratio.", "columns": ["per cent of the modes", "their mean diffusivity in mm²/s", "per cent of the conductivity at 300 K", "their mean participation ratio at Γ", "per cent of the infrared intensity at Γ, by the Born charges of every cell"], "by_wavenumber_per_cm": {"0 to 100": [9.6, 0.59, 25.2, 0.26, 0.4], "100 to 200": [15.5, 0.379, 25.3, 0.38, 2.9], "200 to 300": [15.1, 0.315, 19.0, 0.4, 8.1], "300 to 400": [13.6, 0.26, 12.8, 0.36, 9.5], "400 to 500": [11.1, 0.171, 5.9, 0.26, 7.7], "500 to 600": [7.2, 0.142, 2.6, 0.17, 12.1], "600 to 700": [7.4, 0.197, 3.1, 0.17, 19.1], "700 to 800": [5.0, 0.281, 2.4, 0.17, 10.9], "800 to 900": [4.5, 0.277, 1.6, 0.18, 11.3], "900 to 1000": [4.8, 0.26, 1.2, 0.16, 9.7], "1000 to 1100": [4.7, 0.204, 0.7, 0.12, 5.8], "1100 to 1200": [1.5, 0.153, 0.1, 0.06, 2.2], "1200 to 1300": [0.1, 0.014, 0.0, 0.02, 0.1]}}, "dielectric_response": {"method": "Perturbation theory in r²SCAN+rVV10 by our DFT code, on a shifted 2×2×2 mesh, with the ions' part from the harmonic modes at Γ. One soft mode can dominate that part in a cell, so these are medians over every cell.", "known_error": "These weren't themselves checked against measurements. In 356 oxide cells both constants were a median 2% above those of a method in VASP, whose static constant erred by about 25% against measured oxides. That one was 1.6 to 1.8 times too high for five of nine films with much La or Zr, and only 0.4 to 0.6 of the four highest measured constants, those of Nb₂O₅, SrTa₂O₆, LaLuO₃ and a bismuth borate.", "electronic_dielectric_constant": 3.52, "static_dielectric_constant": 12.3, "mean_born_charges_e": {"Nb": 5.74, "O": -2.23, "Si": 3.88, "Ta": 5.86}}, "run_times": ["r²SCAN+rVV10 relaxation, perturbation theory with a field and Allen–Feldman sums in our DFT code, 6 runs (97 to 100 atoms): 359 to 642 s each on 16 vCPUs (AMD EPYC)."]}